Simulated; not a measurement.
{"property": "adsorption energy", "adsorbate": "C4F8", "adsorbate_name": "octafluorocyclobutane", "adsorbate_formula": "C4F8", "surface": "a free monolayer of WSe₂", "series": ["Adsorption of the fluorocarbons on a free monolayer of WSe₂, changing the carbon frame", "Adsorption of C4F8 on layered materials, changing the material"], "definition": "The energy of the slab with one adsorbate, less those of the relaxed clean slab and the free adsorbate, so that a negative one means binding. It has no zero-point, thermal or spin–orbit term.", "method": "Plane-wave PAW DFT, with a dipole correction and Gaussian smearing of 0.01 eV, extrapolated to none. r²SCAN+rVV10 relaxed the slabs at a cutoff of 570 eV with a shifted 2×2 mesh. rev-vdW-DF2, RPBE-D3, HSE06-D3 and ωB97M-V are self-consistent single points on those structures, at 510 eV (570 for ωB97M-V). D3 is the dftd3 library's, with zero damping for RPBE and Becke–Johnson damping for HSE06. The free adsorbate is in a box, at Γ, relaxed from a conformer that the learned potential OrbMol chose. The DFT code's cutoffs are the middle of a smooth edge, and its single points have its search for lower electronic states. The slab's runs have no spin, and that with the adsorbate was tested for a magnetic state.", "slab": "The sheet has the bulk crystal's lattice, and one atom is held so that it can't drift. Its cell has 32 Se and 16 W, and one adsorbate on one side, which is 0.66 per nm².", "search": "The learned potential PET-MAD with D3 and another learned potential proposed poses from 240 starts and 48 further moves. DFT took a few steps in 10 trials, and went on to relax 3. The search was for the whole molecule, and didn't look for its reactions, whose products may lie much lower. Starts were put in contact, so a barrier may lie between the gas and a structure here.", "known_errors": "Against 9 measured energies of hydrocarbons, N₂ and CO on graphite or graphene, r²SCAN+rVV10 passed our check. It missed them by 0.01 eV on average (3% of their mean), and changes between like cases by 0.02 eV (7%). The other methods' errors in the energies were 6% in rev-vdW-DF2 and 6% in RPBE-D3. None of those adsorbates had F, so this case counts as unchecked. In 76 adsorptions of molecules on silicon and, less often, its oxide and nitride, mostly weak ones, the mean differences from our values corrected to CCSD(T) were 8% (0.05 eV) for r²SCAN+rVV10, 10% for rev-vdW-DF2, 12% for ωB97M-V, 15% for RPBE-D3 and 17% for HSE06-D3. In 70 random cases, two searches that were at least as thorough as this one differed by over 0.05 eV in five (by up to 1.2 eV, or about 50%), and in a sixth only one of them found a minimum with the molecule whole. So a lower structure is missed in a few per cent or more. In 25 cases, 1.3 to 2 times the area moved the energy by 0.02 eV on average (1%), and 0.19 at most. In 27 cases on nine crystalline faces, a slab half as thick again moved it by 0.01 eV on average (1%) and 0.08 at most, but on rutile TiO₂(110) the thickness moved it by up to 0.3 eV (12%).", "adsorption_energy_eV": {"r²SCAN+rVV10": -0.34, "rev-vdW-DF2": -0.27, "RPBE-D3": -0.26, "HSE06-D3": -0.36, "ωB97M-V": -0.38}, "agreement": "The 5 functionals agree on the sign. They span 0.12 eV, or 35% of r²SCAN+rVV10's value.", "in_r²SCAN+rVV10": {"geometry": {"about": "A bond here is a distance within 0.4 Å of the sum of two covalent radii, or 0.3 Å with H.", "binding": "No atom of it is within bonding distance of the surface, and it has no ordinary hydrogen bond.", "pair_that_comes_nearest_to_a_bond_ang": {"adsorbate F to surface Se": 3.35}, "height_of_its_lowest_F_over_the_outermost_Se_ang": 2.96, "largest_move_in_the_slab_but_for_H_ang": {"Se": 0.01}, "shortest_distance_to_its_periodic_images_ang": 9.58}, "parts_of_the_energy_eV": {"straining_the_slab": 0.0, "straining_the_adsorbate": 0.01, "joining_the_two_in_those_shapes": -0.35}, "rVV10's_term_within_the_whole_eV": -0.29, "bader_charges_e": {"net_on_the_adsorbate's_atoms": -0.05}, "dipole_of_the_free_adsorbate_debye": 0.0, "shift_of_the_vacuum_level_on_adsorption_eV": -0.04, "structure": {"about": "In Å, from the slab's nearest atom, with z along the outward normal.", "cell_ang": [[13.2, 0.0, 0.0], [-6.6, 11.431, 0.0], [0.0, 0.0, 24.0]], "adsorbate": ["F -1.45 0.50 5.15", "C -2.21 0.32 4.07", "F -1.47 0.50 2.97", "C -3.54 1.15 4.07", "F -3.72 1.89 5.17", "F -3.73 1.90 2.98", "C -4.37 -0.19 4.08", "F -5.12 -0.37 2.99", "F -5.11 -0.37 5.18", "C -3.03 -1.02 4.07", "F -2.85 -1.75 5.17", "F -2.86 -1.77 2.98"], "nearest_atoms_of_the_slab": ["Se 0.00 0.00 0.00", "Se -6.61 0.00 0.00", "Se -4.96 2.86 0.00", "Se -1.65 -2.86 0.00", "Se -3.30 0.00 0.00", "Se -1.65 2.86 0.01", "Se -4.95 -2.85 0.01", "W -1.65 0.95 -1.66", "W -3.30 -1.90 -1.66", "W -4.95 0.95 -1.66"]}}, "orbital_levels_from_the_vacuum_eV": {"about": "A thin slab's edges differ from a thick crystal's, and may be those of either face. An empty level within 1.2 eV of the vacuum is left out.", "r²SCAN+rVV10": {"clean_slab_over_the_whole_zone": {"highest_filled": -5.35, "lowest_empty": -3.65}, "free_adsorbate": {"highest_filled": -8.22, "lowest_empty": -1.9}, "clean_slab_on_the_mesh": {"highest_filled": -5.4, "lowest_empty": -3.58}, "with_the_adsorbate_on_the_mesh": {"highest_filled": -5.36, "lowest_empty": -3.53, "shares_of_those_on_the_adsorbate": [0.0, 0.0]}}, "HSE06": {"clean_slab_over_the_whole_zone": {"highest_filled": -5.48, "lowest_empty": -3.44}, "free_adsorbate": {"highest_filled": -9.23, "lowest_empty": -1.52}, "clean_slab_on_the_mesh": {"highest_filled": -5.54, "lowest_empty": -3.36}, "with_the_adsorbate_on_the_mesh": {"highest_filled": -5.5, "lowest_empty": -3.32, "shares_of_those_on_the_adsorbate": [0.0, 0.0]}}}, "runs_below": "They are those on the slab with its adsorbate, and any that ran out of memory. The references' had like inputs, and are left out with their warnings. The first steps were stopped after six on purpose, which the DFT code can call a failure.", "run_times": ["relaxations with a learned potential, and not DFT (60 atoms): 17 s on one shared H100.", "search for poses with the learned potential PET-MAD-S 1.6.0 and D3 (60 atoms): 1,040 s on 16 vCPUs (AMD EPYC).", "r²SCAN+rVV10 first steps from several poses in the DFT code, 3 runs (60 atoms): 409 to 789 s each on 8 vCPUs (AMD EPYC).", "r²SCAN+rVV10 relaxation, 3 runs (60 atoms): 60 to 259 s each on 8 vCPUs (AMD EPYC, Intel Xeon).", "r²SCAN+rVV10 single point, 2 runs (60 atoms): 435 to 485 s each on 16 vCPUs (AMD EPYC).", "rev-vdW-DF2 and RPBE single points (60 atoms): 91 s on 8 vCPUs (AMD EPYC).", "run in the DFT code that needed more memory, 2 runs: 491 to 897 s each on 8 vCPUs (AMD EPYC).", "HSE06 single point (60 atoms): 1,192 s on 16 vCPUs (Intel Xeon).", "ωB97M-V single point (60 atoms): 3,221 s on 16 vCPUs (AMD EPYC)."]}